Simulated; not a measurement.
{"formula": "Nb3Ge", "space_group": "Pm-3n", "property": "surface energy and work function", "of": {"face": "(1 0 0)", "termination": "half a plane of Nb, with Nb2Ge at 1.29 Å beneath it as cut"}, "method": {"name": "r²SCAN on a slab", "program": "dft", "known_error": "In our r²SCAN tests on four faces of Fe and Ni, work functions were 0.25 to 1.0 eV too low, and Fe's mean surface energy matched measurement; other magnets' are untested."}, "notes": ["The slab was started in the crystal's magnetic order, and no other was tried at the face.", "The surface stress is rough: in our test on one face of a metal, it went from 0.8 to 1.9 N/m with the mesh and the thickness.", "The cut leaves half of one plane on each side, and a face that ends in a whole plane can have very different values.", "The cut breaks 34.0 Nb–Nb (2.57 to 3.15 Å) and 22.6 Nb–Ge (2.88 Å) bonds per nm², for the two new faces together.", "The slab is bare and stoichiometric. A learned potential (PET-OMat) chose its cut and starting positions, from which r²SCAN relaxed it. A reconstruction may have been missed, and no other thickness was tried.", "The remaining notes are on the crystal's structure and ground state.", "A real form can lie above another if it is made at high pressure or temperature. DFT can also misrank two forms, as r²SCAN puts rutile above anatase, and hcp Co above bcc."], "caution": "The crystal's structure or ground state is in some doubt; see the notes after the results.", "values": {"surface_energy_J_per_m2": 2.19, "work_function_eV": 3.75, "tensile_surface_stress_averaged_over_directions_N_per_m": 2.6, "outer_atoms_move_out_from_slab_middle_A": {"Nb": -0.1}}, "structure": {"cell": {"a": 5.147}, "sites": [["Nb", "6c", 0.25, 0, 0.5], ["Ge", "2a", 0, 0, 0]], "relaxed_in": "r²SCAN", "starting_structure": "a calculated one from the Materials Project", "slab": {"atoms": 32, "thickness_A": 10.3, "surface_cell": {"a": 7.28, "b": 7.28, "gamma": 90.0}}}, "ground_state": {"method": "r²SCAN", "program": "dft", "energy_above_hull_meV_per_atom": 50, "magnetic_order": "ferromagnetic", "kind_of_order_is_decided_in_this_method": false}, "notes_on_the_results": {"notes": ["Another cut of this face gives 2.18 J/m², as the mean of its two sides.", "The remaining notes are on the crystal's structure and ground state.", "Another structure of this formula, one from the Materials Project in space group P4_2/n, lies 42 meV per atom below the crystal.", "The magnetic order is undecided, since the lowest states are too close to rank with confidence. DFT often gives a metal weak moments that the real one lacks, so this one's may not be real."]}, "run_times": {"this_property": ["The learned potential PET-OMat, screening and relaxations of candidate slabs, 3 runs (at most 96 atoms): from 37 s (1 face) to 2.1 min (8 faces) on 16 vCPUs (AMD EPYC), summing to 3.4 min.", "r²SCAN relaxation in a fixed cell, 5 runs (spin-polarised, cell with vacuum): from 5.5 min (24 atoms, 35 k-points, 5 steps) to 26 min (48 atoms, 21 k-points, 5 steps) on 16 vCPUs, summing to 67 min.", "r²SCAN relaxation in a fixed cell (16 atoms, 49 k-points, spin-polarised, cell with vacuum, 6 steps): 44 s on one H100 GPU.", "r²SCAN single point, 11 runs: from 64 s (40 atoms, 56 k-points, cell with vacuum) to 21 min (48 atoms, 44 k-points, spin-polarised, cell with vacuum) on 16 vCPUs, summing to 55 min.", "r²SCAN single point, 5 runs (8 atoms): from 85 s (1,736 k-points) to 5.3 min (1,584 k-points, spin-polarised) on 4 vCPUs, summing to 17 min.", "Together these used 35 vCPU-hours and 44 s of an H100.", "These runs were for 5 cuts of its faces together."]}}